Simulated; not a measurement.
{"formula": "Ca2W2N5", "space_group": "C2/m", "property": "dilute substitutional solute", "of": {"solute": "Ba"}, "method": {"name": "r²SCAN supercell, relaxed in a fixed cell and corrected for its strain", "program": "dft", "known_error": "In pure non-magnetic metals, plain r²SCAN missed 22 measured heats of solution by 0.13 eV on average and up to 0.5, 32 changes of volume by 0.6 Å³ and up to 3.8, with transition metals' the worst, and 18 bindings with a vacancy by 0.07 eV and up to 0.2, and all three heats at saturation were 0.3 to 0.7 eV too high; no compound was checked."}, "notes": ["One atom of Ba took the place of one of Ca or W or N in a supercell of 54 atoms that repeats every 9.5 Å, and the atoms were relaxed in the fixed cell. Each of five unlike sites was calculated.", "An element's sites are numbered in the order in which the structure lists them.", "The values leave out spin–orbit coupling."], "structure": {"cell": {"a": 12.328, "b": 3.692, "c": 5.834, "beta": 99.97}, "sites": [["Ca", "4i", 0.4243, 0, 0.6902], ["W", "4i", 0.1456, 0, 0.8934], ["N", "2a", 0, 0, 0], ["N", "4i", 0.1132, 0, 0.5854], ["N", "4i", 0.3205, 0, 0.9852]], "relaxed_in": "r²SCAN", "starting_structure": "a calculated one from the Alexandria database"}, "values": {"replaces": "Ca", "heat_of_solution_from_its_element_eV": -2.4, "chemical_potential_of_the_replaced_atom_for_that_heat_from_its_element_eV": -2.83, "heat_of_solution_at_saturation_eV": 0.06, "change_of_volume_Å3_per_solute_atom": 5.6}, "ground_state": {"method": "r²SCAN", "program": "dft", "energy_above_hull_meV_per_atom": 66, "magnetic_order": "none"}, "notes_on_the_results": {"notes": ["Its heat of solution on Ca is −2.40 eV, counted from bcc Ba (space group Im-3m), so dissolving it gives off heat. By these energies the host lies above a mixture of other phases, and so can't grow in equilibrium. The conditions that those would set stand in for its growth, and of them the one that needs the least of its gas is taken, with a chemical potential, counted from the element at 0 K, of −2.83 eV for Ca, in equilibrium with solid W₂N₃ from the Materials Project, solid Ca₃W₂N₆ (structure by analogy) and solid CaWN₂ from our own calculations. Those conditions are richer in its gas than 1 bar at 1000 K, so that limit isn't kept here. The heat would be −0.97 eV on W, 2.32 eV on N3, 3.14 eV on N2 and 3.16 eV on N1. At saturation the heat on Ca is 0.06 eV, with chemical potentials, counted from the elements at 0 K, of −2.46 eV for Ba and −2.83 eV for Ca, in equilibrium with solid W₂N₃ from the Materials Project, solid Ca₃W₂N₆ (structure by analogy), solid Ba₂W₂N₅ from Alexandria and solid CaWN₂ from our own calculations. That heat depends on how stable solid Ca₃W₂N₆, solid Ba₂W₂N₅ and solid CaWN₂ really are, for which only a predicted structure was used. The higher the heat at saturation, the less dissolves. The host lies 66 meV per atom above its competing phases of other formulas, and is taken as level with them for the chemical potentials, which is a convention: setting them by the host and some of those phases could move a heat by many times that much.", "With the Ba on Ca, relaxing moves the nearest atoms: 5 N by 0.06 to 0.38 Å outwards. The Ba ends 0.45 Å off the site, and as nearest neighbours has 6 N at 2.59 to 3.09 Å. By the cell's stress and the host's bulk modulus, each atom of Ba would swell the crystal by 5.6 Å³, or 39% of a mean atom's volume. For the fixed cell's strain, 0.02 eV has been taken off its energy there. This state has no moments, and no run started with one on the solute.", "With the Ba on W, a check fails. Of the 19 atoms over 5.2 Å away, it moves 7 by more than the 0.5 Å that is allowed. The largest such move is Ca's 0.83 Å, so the supercell may be too small for it, or the crystal unstable. With the atom put back, the supercell doesn't return to the crystal's state, but stays 0.73 eV above it. With the Ba on N3, a check fails. Of the 19 atoms over 5.2 Å away, it moves 5 by more than the 0.5 Å that is allowed. The largest such move is Ca's 2.20 Å, so the supercell may be too small for it, or the crystal unstable. With the Ba on N2, a check fails. Of the 15 atoms over 5.1 Å away, it moves 3 by more than the 0.5 Å that is allowed. The largest such move is Ca's 1.04 Å, so the supercell may be too small for it, or the crystal unstable. With the Ba on N1, a check fails. Of the 19 atoms over 5.1 Å away, it moves 4 by more than the 0.5 Å that is allowed. The largest such move is Ca's 0.96 Å, so the supercell may be too small for it, or the crystal unstable. That bears only on a much dearer site's figure.", "No site between the atoms was calculated. Each cell was relaxed again after the Ba had been pushed 0.3 Å off its place, so that no symmetry could hold it. That lowered the cell's energy by 0.92 eV for the lone Ba on N3 and 2.51 eV for the lone Ba on N1, and the results above are for those forms. A lower form may still have been missed. Zero-point motion and the entropy of vibrations are left out."]}, "run_times": {"this_property": ["Choice of a supercell: 2 s on 16 vCPUs (AMD EPYC).", "r²SCAN single point, 18 runs: from 13 s (9 atoms, 1,080 k-points) to 10 min (54 atoms, 180 k-points, spin-polarised) on 16 vCPUs, summing to 48 min.", "r²SCAN relaxation in a fixed cell, 19 runs (54 atoms, 24 k-points): from 33 s (8 steps) to 8.4 min (spin-polarised, 20 steps) on 16 vCPUs, summing to 43 min.", "Together these used 24 vCPU-hours.", "Its runs, timed or not, include those on the perfect crystal, but not any shared ones behind its elements' energies and its competing phases."]}}